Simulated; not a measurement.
{"formula": "ScInTe3", "space_group": "Cmc2_1", "property": "point defect", "of": {"defect": "In on Sc's site"}, "method": {"name": "r²SCAN+rVV10 supercell at one k-point, searched from several starting structures in PBEsol, corrected for its size, and set against HSE06's band edges", "program": "VASP 6.6.1, with our DFT code for the band edges and the permittivity, and pydefect 0.10.1 for the correction", "known_error": "This sort of defect wasn't checked systematically, but donors' levels deeper than 0.1 eV were 0.4 eV from measured ones on average, and anion vacancies' 0.6 eV; formation energies were 0.5 eV off for Schottky and Frenkel pairs, nearly all in halides, and a like calculation of neutral oxygen vacancies was 0.8 eV off."}, "notes": ["Charges from +2 to −2 were calculated, in a supercell of 50 atoms whose images lie 11.1 Å apart. There, at one mean-value k-point, away from Γ, VASP relaxed 16 defect structures with PBEsol, and then, with r²SCAN+rVV10, the best at each charge that the defect held. A relaxation stops, often at its first step in the second functional, once it is predicted to gain under 4 meV more in the first or 8 meV in the second, and that gain is counted. One that runs out of steps may have up to 50 meV left. The size correction (after Kumagai and Oba) uses a static permittivity of 9.3 to 18.2 by axis.", "The remaining notes are on the crystal's structure and ground state.", "Without spin–orbit coupling, a narrow gap in r²SCAN+rVV10 of a compound of Sb, Te, Hg or Tl can be too wide as well as too narrow.", "With spin–orbit coupling a gap in r²SCAN+rVV10 is usually too narrow, so it needn't be nearer the real one than the gap without."], "caution": "Some of these results are doubtful; see the notes after them.", "values": {"host_band_gap_eV": 1.16, "stable_charges": [0, -1], "transition_levels": [{"charges": "0/-1", "above_valence_band_eV": 1.03, "below_conduction_band_eV": 0.13}], "formation_energy_with_fermi_level_at_valence_band_top_eV": {"0": 0.13, "-1": 1.16}, "formation_energy_with_fermi_level_in_mid_gap_eV": 0.13, "growth_for_these_energies": {"favours_the_defect": "most", "chemical_potentials_from_elements_at_0_K_eV": {"In": -1.05, "Sc": -3.6}, "in_equilibrium_with": ["the phases into which the crystal would decompose, in its place", "solid In₂Te₃ from our own calculations", "solid Sc₂Te₃ from the Materials Project"]}, "unpaired_electrons": {"0": 0, "-1": 1}}, "structure": {"cell": {"a": 4.281, "b": 21.829, "c": 7.065}, "sites": [["Sc", "4a", 0, 0.1675, 0], ["In", "4a", 0, 0.3809, 0.0804], ["Te", "4a", 0, 0.0582, 0.7542], ["Te", "4a", 0, 0.2683, 0.2816], ["Te", "4a", 0, 0.3964, 0.695]], "relaxed_in": "r²SCAN+rVV10", "starting_structure": "a calculated one from the Alexandria database"}, "ground_state": {"method": "r²SCAN+rVV10", "program": "our DFT code", "energy_above_hull_meV_per_atom": 18, "magnetic_order": "none"}, "notes_on_the_results": {"notes": ["Aligned by the mean electrostatic potential, HSE06's valence-band top lies 0.19 eV below r²SCAN+rVV10's, and its conduction-band bottom 0.23 eV above r²SCAN+rVV10's, whose gap is 0.74 eV with the supercell's settings. These values leave out spin–orbit coupling, which narrows the ground state's gap by 0.27 eV. Unless it is said below, a deep level stays put while those edges move, so its depth changes by that edge's shift.", "At a charge of 0, it has 6 Te at 2.90 to 3.10 Å, where Sc had 6 Te at 2.90 to 2.99 Å. At a charge of −1, with one unpaired electron and 37% of the atoms' spin on one In and one Sc, it has 6 Te at 2.94 to 3.19 Å, where Sc had 6 Te at 2.90 to 2.99 Å.", "These energies put the crystal 18 meV per atom above its competing phases of other formulas, which is within the functional's error, so it is taken as level with them, which narrows the chemical potentials' range or fixes them.", "These numbers aren't settled, and are only for information. With the Fermi level at the valence-band top, the formation energy came out at 2.40 eV at a charge of −2.", "The level (0/−1) lies inside r²SCAN's own conduction band, and would leave the gap if it moved with that edge to HSE06's. An electron that might trap itself beside it wasn't sought. Only the nearest neighbours are listed, so longer bonds may be left out."]}, "run_times": {"this_property": ["Our DFT code, r²SCAN single point, 2 runs (10 atoms): 9 s (36 k-points) and 17 s (120 k-points) on 4 vCPUs (AMD EPYC 9R45).", "Our DFT code, r²SCAN single point with band energies (10 atoms, 60 k-points, bands at 103 k-points): 14 s on 16 vCPUs (AMD EPYC).", "Our DFT code, r²SCAN single point with band energies, 2 runs (10 atoms): 17 s (60 k-points, bands at 16 k-points) and 19 s (80 k-points, bands at 4 k-points) on 4 vCPUs.", "Our DFT code, HSE06 single point (10 atoms, 80 k-points): 1.8 min on 32 vCPUs (AMD EPYC).", "Our DFT code, r²SCAN DFPT Γ-point phonons, permittivity and Born charges with their ground state (10 atoms, 60 k-points, 240-point k-mesh for the density and further k-points of its own for the field's response): 16 min on 4 vCPUs (Intel Xeon Platinum 8488C).", "pydefect, finite-size charge corrections, 15 runs: 2 to 3 s each on 4 vCPUs, summing to 32 s.", "Its runs, timed or not, include those on the perfect crystal, and any on an element, but not those behind its hull of competing phases."]}}